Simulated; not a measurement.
{"formula": "BiPd3O6", "space_group": "Cmmm", "property": "relaxed structure and formation energy", "method": {"name": "r²SCAN", "program": "dft", "known_error": "On oxides and halides in our tests, it missed measured formation enthalpies by 0.07 eV per atom and volumes by 1% on average. Its competing phases and elements may have used any of our builds. Put on one zero, their energies agreed within 0.13 meV per atom in nine of ten, but about one magnetic run in fifty ended in another state."}, "notes": ["A learned potential took the relaxation's first steps, and DFT finished it. No distortion of lower symmetry was looked for, except any that an order of spins or orbitals brings, so the crystal may be unstable against one.", "The values with spin–orbit coupling rest on a further run, with no atom moved. All the others leave it out. In our tests on four compounds of Pb, formation energies lay 0.12 eV per atom below measured enthalpies on average without the coupling, and 0.03 below with it.", "The hull is built from a list of measured and predicted phases of these elements, in the same method. Most of those were relaxed by a learned potential and then loosely by DFT, which in a few left the potential's cell as it was.", "In our tests the cohesive energies of 22 transition metals missed by 0.4 eV per atom on average, and a compound carries its elements' errors in proportion.", "Without spin–orbit coupling, which lowers free atoms of Tl, Pb, Bi and Po, the cohesive energy is too high.", "The states at the Fermi level are averaged over about 0.1 eV.", "A label such as Pd1 counts that element's sites, in the structure's order.", "Our list of phases has no other structure of this formula, so none was compared."], "values": {"formation_energy_eV_per_atom": -0.708, "energy_above_hull_meV_per_atom": 35, "cohesive_energy_eV_per_atom": 3.87, "band_gap_eV": 0.0, "states_at_fermi_level_per_eV_per_atom": 0.24, "unenhanced_sommerfeld_coefficient_mJ_per_K2_per_mol_of_atoms": 0.56, "density_g_per_cm3": 8.37, "volume_Å3_per_atom": 12.39, "magnetic_order": "none", "formation_energy_with_spin_orbit_eV_per_atom": -0.665, "band_gap_with_spin_orbit_eV": 0.0, "states_at_fermi_level_with_spin_orbit_per_eV_per_atom": 0.24, "dimensions_of_bonding": 3, "is_polar": false, "nearest_neighbours_Å": {"Pd–O": 1.99, "Bi–O": 2.38}, "neighbours": {"Bi": "8 O (4 at 2.38 and 4 at 2.53 Å) [distorted BiO₈ cube]", "Pd1": "4 O at 1.99 Å [PdO₄ square, angles 85 to 95°]", "Pd2": "6 O (2 at 2.00 and 4 at 2.10 Å) [PdO₆ octahedron, angles 74 to 106°]", "O1": "2 Pd at 2.00 Å (128° apart) and 2 Bi at 2.38 Å", "O2": "3 Pd (1 at 1.99 and 2 at 2.10 Å) and 1 Bi at 2.53 Å"}, "shortest_distances_of_other_pairs_Å": {"Bi–Bi": 3.35, "Pd–Pd": 3.35, "Bi–Pd": 3.56}, "lowest_mixture_of_other_formulas": [{"formula": "Bi3Pd3O11", "space_group": "Pn-3", "share_of_atoms": 0.447, "formation_energy_eV_per_atom": -0.884, "structure_is_by_analogy": true}, {"formula": "BiPd6O8", "space_group": "Fm-3m", "share_of_atoms": 0.316, "formation_energy_eV_per_atom": -0.719, "structure_is_by_analogy": true}, {"formula": "Pd2O3", "space_group": "Cmmm", "share_of_atoms": 0.237, "formation_energy_eV_per_atom": -0.51, "structure_is_from": "OQMD"}], "energy_above_that_mixture_meV_per_atom": 35}, "structure": {"cell": {"a": 7.197, "b": 10.271, "c": 3.352}, "sites": [["Bi", "2a", 0, 0, 0], ["Pd", "2b", 0.5, 0, 0], ["Pd", "4f", 0.25, 0.25, 0.5], ["O", "4j", 0, 0.165, 0.5], ["O", "8p", 0.2029, 0.369, 0]], "relaxed_in": "r²SCAN", "before_relaxation": {"source": "a calculated one from the Alexandria database", "space_group": "Cmmm", "cell": {"a": 7.267, "b": 10.353, "c": 3.427}, "sites": [["Bi", "2a", 0, 0, 0], ["Pd", "2b", 0.5, 0, 0], ["Pd", "4f", 0.25, 0.25, 0.5], ["O", "4j", 0, 0.1616, 0.5], ["O", "8p", 0.2039, 0.3695, 0]]}}, "notes_on_the_results": {"notes": ["Through its 8 O, Bi shares edges with 2 Bi and 10 Pd. Through its 4 O, Pd1 shares edges with 2 Bi, and corners with 8 Pd (Pd–O–Pd 121°). Through its 6 O, Pd2 shares edges with 4 Bi and 2 Pd, and corners with 6 Pd (Pd–O–Pd 121 to 128°).", "The formation energy is relative to rhombohedral Bi, fcc Pd (ferromagnetic in r²SCAN, unlike the real metal; the moments lower that metal by about 10 meV per Pd atom) and O₂ molecules.", "The relaxed crystal is itself among the listed phases, one from Alexandria.", "No lower state came from starting with parallel or opposed spins."]}, "run_times": {"relaxation_and_ground_state": ["The learned potential PET-MAD, first guess at the structure, which DFT may not use (10 atoms): 14 s on 4 vCPUs (Intel Xeon).", "r²SCAN single point, 16 runs: from 4 s (10 atoms, 144 k-points, light settings) to 42 s (20 atoms, 72 k-points, spin-polarised, light settings) on 4 vCPUs, summing to 4.2 min.", "r²SCAN relaxation, 2 runs (10 atoms, 5 steps): 15 s (324 k-points) and 57 s (768 k-points) on 4 vCPUs.", "r²SCAN single point with band energies (10 atoms, 384 k-points, bands at 297 k-points): 21 s on 4 vCPUs (Intel Xeon 6975P-C).", "r²SCAN single point with density of states (10 atoms, 150 k-points, 1,200-point k-mesh for the density of states): 11 s on 4 vCPUs (AMD EPYC 9R45).", "r²SCAN+SOC single point with density of states (10 atoms, 150 k-points, 1,200-point k-mesh for the density of states): 23 s on 16 vCPUs (AMD EPYC).", "Together these used 31 vCPU-minutes."]}}